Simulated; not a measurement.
{"formula": "CaLaAu", "space_group": "P-62m", "property": "electric field gradients and quadrupole couplings", "method": {"name": "r²SCAN", "program": "dft", "known_error": "These runs use the DFT code's usual PAW data, as the ground state did."}, "notes": ["The gradients are for atoms at rest. Vzz is the tensor's principal value of largest size. A coupling is the size of eQVzz/h, for the isotope's tabulated quadrupole moment Q (Stone, IAEA, INDC(NDS)-0833, 2021). A site's number counts its element's sites in the structure's order.", "Spin–orbit coupling is left out, which can move the gradients at and beside Au. In our tests it moved some heavy elements' by next to nothing, and Bi's in Bi₂Se₃ by over half.", "The gradients are those of the magnetic state, whose order, uneven filling of the orbitals or slight distortion can give a site a gradient or an asymmetry that the structure's symmetry forbids. Where it makes a site's atoms differ, the largest is given. An NQR line leaves out the hyperfine field of that order, which would split it."], "caution": "Some of these results are doubtful; see the notes after them.", "values": {"sites": {"Ca": {"Vzz_1e21_V_per_m2": 0.57, "asymmetry": 0.12, "isotope": "43Ca", "quadrupole_coupling_size_MHz": 0.567, "highest_NQR_line_MHz": 0.121}, "La": {"Vzz_1e21_V_per_m2": 4.68, "asymmetry": 0.24, "isotope": "139La", "quadrupole_coupling_size_MHz": 23.3, "highest_NQR_line_MHz": 4.97}, "Au1": {"Vzz_1e21_V_per_m2": -12.9, "asymmetry": 0.0, "Vzz_axis": "along c", "isotope": "197Au", "quadrupole_coupling_size_MHz": 170, "highest_NQR_line_MHz": 85.0}, "Au2": {"Vzz_1e21_V_per_m2": -27.5, "asymmetry": 0.0, "Vzz_axis": "along c", "isotope": "197Au", "quadrupole_coupling_size_MHz": 363, "highest_NQR_line_MHz": 182}}}, "structure": {"cell": {"a": 7.778, "c": 5.058}, "sites": [["Ca", "3f", 0.259, 0, 0], ["La", "3g", 0.5962, 0, 0.5], ["Au", "1b", 0, 0, 0.5], ["Au", "2c", "1/3", "2/3", 0]], "relaxed_in": "r²SCAN", "starting_structure": "a guess, made by putting other elements into another crystal's structure, and relaxing or resizing it with learned potentials"}, "ground_state": {"method": "r²SCAN", "program": "dft", "energy_above_hull_meV_per_atom": 71, "magnetic_order": "ferromagnetic", "kind_of_order_is_decided_in_this_method": false}, "notes_on_the_results": {"notes": ["By Löwdin's projections in the DFT code, Au1's d orbitals hold 9.56 electrons, and dxy + dx²−y² − (dxz + dyz)/2 − dz² is −0.02, with z along the axis of Vzz; Au2's d orbitals hold 9.61 electrons, and dxy + dx²−y² − (dxz + dyz)/2 − dz² is +0.01, with z along the axis of Vzz. These counts move charge from anions to cations, so they compare only between sites with like neighbours, and to about 0.03 electron. A positive imbalance makes Vzz more positive, but uneven p orbitals, which aren't counted, often outweigh it.", "The gradient at Au1 and Au2 is less sure than the known error says. Those of linear gold(I) were 11 to 38% too small, and those of square-planar gold(III) up to 1.9 mm/s off, most of all where the measured one is near zero.", "At Ca and La, a coarser mesh of k-points may change the gradient by up to a quarter, or by 0.04 × 10²¹ V/m² where it is small.", "The remaining notes are on the crystal's structure and ground state.", "DFT often gives a metal weak moments that the real one lacks, so this one's may not be real.", "We don't give the band gap with spin–orbit coupling, which is in doubt."]}, "run_times": {"this_property": ["r²SCAN single point with electric field gradients (9 atoms, 1,936 k-points, spin-polarised): 2.2 min on 16 vCPUs (Intel Xeon).", "r²SCAN single point with electric field gradients on a coarser k-mesh as a check (9 atoms, 832 k-points, spin-polarised): 9.7 min on 4 vCPUs (Intel Xeon).", "r²SCAN single point (9 atoms, 490 k-points, spin-polarised): 52 s on 16 vCPUs (AMD EPYC).", "Together these used 87 vCPU-minutes."]}}